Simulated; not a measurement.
{"formula": "Ca5MgTe6", "space_group": "C2/m", "property": "self-trapping of a carrier as a small polaron", "of": {"carrier": "hole"}, "method": {"name": "r²SCAN+rVV10 supercell at one k-point, searched from several distortions in PBEsol, with the carrier's self-interaction avoided by taking its energy from an orbital of the distorted, neutral cell and its forces from a run with a twentieth of it, and corrected for the cell's size", "program": "VASP 6.6.1, with our DFT code for the permittivities, and pydefect 0.10.1 for the correction", "known_error": "In 34 cases in oxides and halides, of which only three were free holes, it agreed with measurement on whether a carrier traps itself."}, "notes": ["A starting distortion around a single atom was calculated for Te, and for no other element.", "Only a few of the crystal's bonds and sites were distorted, so a trap elsewhere isn't ruled out.", "The values leave out spin–orbit coupling.", "The remaining notes are on the crystal's structure and ground state.", "The gap in r²SCAN+rVV10 is typically 20 to 30% too narrow, by our tests.", "With spin–orbit coupling a gap in r²SCAN+rVV10 is usually too narrow, so it needn't be nearer the real one than the gap without."], "values": {"trapping_energy_eV": 0.0}, "structure": {"cell": {"a": 7.693, "b": 13.328, "c": 7.691, "beta": 109.49}, "sites": [["Ca", "2a", 0, 0, 0], ["Ca", "4g", 0, 0.3307, 0], ["Ca", "4h", 0, 0.166, 0.5], ["Mg", "2d", 0, 0.5, 0.5], ["Te", "4i", 0.2592, 0, 0.7438], ["Te", "8j", 0.2425, 0.3384, 0.7435]], "relaxed_in": "r²SCAN+rVV10", "starting_structure": "a calculated one from the Alexandria database"}, "ground_state": {"method": "r²SCAN+rVV10", "program": "our DFT code", "energy_above_hull_meV_per_atom": 21, "magnetic_order": "none"}, "repeats": [{"of": "the study of self-trapping", "report": ["Our DFT code checked the hole's lowest localised state with r²SCAN+rVV10, on VASP's structures and with its own PAW files. It didn't repeat the search or the permittivities. Its orbitals weren't examined, so only VASP's show that the hole is localised, and on which atoms. With VASP's values in brackets, the hole costs 0.43 eV more than a free one (0.43). Its hopping barrier is 0.00 eV (0.00), since a free hole needn't hop.", "Our DFT code only recomputed the energies on VASP's structures."], "run_times": {"this_calculation": ["Our DFT code, r²SCAN+rVV10 single point, 2 runs (48 atoms, 1 k-point): 40 to 41 s each on 4 vCPUs (Intel Xeon).", "Our DFT code, r²SCAN+rVV10 single point with band energies (12 atoms, 4×4×4 k-mesh, bands at 14 k-points): 11 s on 16 vCPUs (Intel Xeon).", "pydefect, finite-size charge corrections: 3 s on 4 vCPUs (Intel Xeon).", "Together these used 8.5 vCPU-minutes."]}}], "notes_on_the_results": {"notes": ["The supercell has 48 atoms, and its images lie 11.8 Å apart. In that cell, at one mean-value k-point, away from Γ, VASP relaxed four starting distortions with PBEsol, and then with r²SCAN+rVV10 the lowest that stayed localised and the likeliest that didn't. In r²SCAN+rVV10, at that k-point, the undistorted cell's highest filled orbital is 91% on Te and 8% on Ca, counting only what lies within spheres about the atoms.", "No self-trapped hole was found. Held on a pair of Te that were 4.29 Å apart, it costs 0.43 eV more than a free hole at the valence-band top, and is on the verge of spreading out. So the trapping energy is given as 0. A large polaron, wider than the cell, isn't ruled out."]}, "run_times": {"this_property": ["Our DFT code, r²SCAN single point, 2 runs (12 atoms): 12 s (3×3×3 k-mesh) and 20 s (5×5×5 k-mesh) on 4 vCPUs (AMD EPYC).", "Our DFT code, r²SCAN single point with band energies (12 atoms, 3×3×3 k-mesh, bands at 73 k-points): 13 s on 16 vCPUs (AMD EPYC).", "Our DFT code, r²SCAN single point with band energies, 2 runs (12 atoms, 3×3×3 k-mesh): 17 s (bands at 23 k-points) and 18 s (bands at 32 k-points) on 4 vCPUs (AMD EPYC).", "Our DFT code, r²SCAN DFPT Γ-point phonons, permittivity and Born charges with their ground state (12 atoms, 36 k-points, further k-points of its own for the field's response): 73 s on 16 vCPUs (AMD EPYC).", "pydefect, finite-size charge corrections, 3 runs: 2 to 3 s each on 4 vCPUs (AMD EPYC), summing to 7 s."]}}